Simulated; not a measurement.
{"capacitor": "A film of polar (Pca2₁) Hf₀.₅Zr₀.₅O₂ (111), 6 cation planes thick, at the polar bulk's lattice, between Rh(111) electrodes, with 1/2 O removed for each outermost cation at the top face", "model": "It's a periodic stack at 0 K, which starts as one domain with abrupt, coherent interfaces, though the search may move their outermost anions. One slab of the electrode joins the film's top to the next image's bottom, which shorts the capacitor. The cell's area is 45.3 Å², each plane has 4 of the film's cations, and the electrodes are strained onto it. The alloy is one ordered arrangement, with the same composition in every layer, so its gap can differ from a random alloy's. Unless a change is named, the film starts stoichiometric, with each face ending in a whole plane of O, one for each outermost cation. Its polar axis is at about 55° to its normal. Polarisation is counted from the cubic fluorite's, with every O kept between its two planes of cations.", "method": "Plane-wave PAW DFT in VASP 6.6.1 at 520 eV, with 4 irreducible k-points, Gaussian smearing of 0.15 eV and no spin. For each face the learned potential PET-MAD proposed structures, from a basin-hopping search of the registry and the outermost atoms' places, at one orientation of the electrode. Where it found several low ones, they were ranked by three DFT steps each, in a film of 4 cation planes whose middle was held as in the bulk. The whole stack's atoms and its third cell vector were then relaxed in r²SCAN+rVV10, with PET-MAD proposing the steps. Every other method is a single point on that structure. A barrier is the distance from the Fermi level to the film's band edge, extrapolated to its outermost cations along the straight line of the electrostatic potential at its middle's atoms, whose slope is the field. In a polar (001) fluorite that line is fitted with a tail from each face, which falls to 31% a plane, so its field is the one that the middle would have without the faces' distortions. r²SCAN+rVV10's edges are those of a crystal that repeats the film's middle, on a Γ-centred mesh and without spin–orbit coupling. Each other method's edges are those, moved by its difference from r²SCAN+rVV10 in the bulk. r²SCAN+rVV10, PBEsol, LDA and RPBE, whose gaps are too small, are each self-consistent in the whole stack, as is TASK, whose gap is wider. The values with HSE06's edges keep r²SCAN+rVV10's potential and Fermi level in the stack. The polarisation is the Berry phase of the crystal that repeats the middle, and the displacement field adds the electrons' response to the film's field, by PBEsol's optical permittivity. A layer's offset is null where it lacks a fifth or more of the bulk's anions. A contact is a pair within 1.2 times the sum of its covalent radii, and isn't a bond where anions lie between two metals.", "known_errors": "These ideal interfaces miss our marks against measured ones, which are rough, oxidised and full of defects. Our 52 barriers with HSE06's edges are a mean of 0.6 eV (28%) off, counting three that we couldn't calculate as wholly wrong, and their changes between electrodes 0.47 eV (94%), with 71% of signs right. In GaN the Fermi level always came out too near the valence band, by up to 1.2 eV. In our own tests, HSE06 in the whole stack differed from its edges alone by a mean of 0.15 eV, and by up to 0.7 (25%). An electrode twice as thick moved two stacks' barriers by up to 0.07 eV (3%), and Quantum ESPRESSO matched VASP's PBEsol barriers to a mean of 0.01 eV (under 1%). The barriers' changes on switching also miss our mark. Eight are a mean of 0.7 eV (130%) from measured ones, which is worse than guessing no change. SrRuO₃'s screening length on BaTiO₃ is 2.1 and 3.4 times two measured ones. An electrode twice as thick moved two stacks' changes by 0.05 eV (14 and 10%). The four built-in voltages that we checked against measurements were a mean of 1.3 V (about 190%) off, and two had the wrong sign. These energies have no measured values to be checked against. Faces of nearly the same energy can have very different barriers, and the search can miss a lower one. Between HfO₂, Hf₀.₅Zr₀.₅O₂ and ZrO₂ on one electrode, beyond the usual shift between those films, 30% of the barriers differed by over 0.25 eV (14% of their mean), and the worst by 2.5 eV, which can reverse the change on switching. So such a difference may come from the face that was found, and not from the film or electrode.", "numerical_checks": {"polarised_upwards": "The relaxation took 4 DFT points, and left a largest force of 0.023 eV/Å. A single point with spin ended with no moment over 0.05 µB. A finer k-mesh moves PBEsol's barriers by up to 0.008 eV (0.2% of its gap), and the voltage across the film from -0.107 to -0.119 V (by 11%).", "polarised_downwards": "The relaxation took 5 DFT points, and left a largest force of 0.015 eV/Å. A single point with spin ended with no moment over 0.05 µB. A finer k-mesh moves PBEsol's barriers by up to 0.021 eV (0.5% of its gap), and the voltage across the film from -0.325 to -0.306 V (by 6%)."}, "the_film's_bulk": {"lattice": "stress-free", "atoms_in_its_cell": 12, "that_cell's_r²SCAN+rVV10_edges_A": [5.245, 5.035, 5.057], "angles_deg": [90.0, 90.0, 90.0], "gaps_eV": {"r²SCAN+rVV10": 4.59, "PBEsol": 4.03, "LDA": 3.97, "RPBE": 4.14, "TASK": 5.33, "HSE06": 5.75}, "the_polar_phase's_r²SCAN+rVV10_polarisation_across_the_film_uC_per_cm2": 31.9, "its_PBEsol_optical_permittivity": 5.31}, "the_electrodes": {"crystal": "fcc Rh", "face": "Rh(111)", "r²SCAN+rVV10_bulk_a_b_c_A": [3.795, 3.795, 3.795], "principal_strains_to_fit_the_film_percent": [3.2, 0.5], "atomic_planes": 5, "atoms_in_its_first_plane": {"Rh": 7}}, "on_switching": {"about": "Each polarity has its own lowest interfaces, so these include any change in their bonding or registry, which a real electrode may not follow. The effective screening length is ε₀ times the barrier's change over the displacement field's, and is negative where that bonding outweighs the imperfect screening.", "the_bottom_electrode": {"electron_barrier_with_the_polarisation_pointing_away_less_towards_it_eV": {"r²SCAN+rVV10": -0.16, "PBEsol": -0.13, "LDA": -0.12, "RPBE": -0.13, "TASK": -0.16, "the_methods_agree_in_sign": "yes", "PBEsol_on_a_finer_k-mesh": -0.1}, "r²SCAN+rVV10_effective_screening_length_A": -0.021}, "the_top_electrode": {"electron_barrier_with_the_polarisation_pointing_away_less_towards_it_eV": {"r²SCAN+rVV10": -0.08, "PBEsol": -0.09, "LDA": -0.08, "RPBE": -0.09, "TASK": -0.09, "the_methods_agree_in_sign": "yes", "PBEsol_on_a_finer_k-mesh": -0.09}, "r²SCAN+rVV10_effective_screening_length_A": -0.011}, "built-in_voltage_as_the_top's_electron_barrier_less_the_bottom's_interpolated_to_no_displacement_field_V": {"r²SCAN+rVV10": -0.23, "PBEsol": -0.21, "LDA": -0.21, "RPBE": -0.21, "TASK": -0.26, "the_methods_agree_in_sign": "yes"}, "mean_of_the_two_electron_barriers_upwards_less_downwards_eV": {"r²SCAN+rVV10": -0.04, "PBEsol": -0.02, "LDA": -0.02, "RPBE": -0.02, "TASK": -0.04, "the_methods_agree_in_sign": "too close to tell"}, "energy_polarised_upwards_less_downwards_J_per_m2": {"r²SCAN+rVV10": -0.05, "PBEsol": -0.03, "LDA": 0.01, "RPBE": -0.12, "the_methods_agree_in_sign": "too close to tell", "PBEsol_on_a_finer_k-mesh": -0.03}, "r²SCAN+rVV10_voltage_on_the_top_electrode_that_would_make_both_equally_stable_to_first_order_V": 0.08}, "what_the_change_does": {"about": "These are against the same capacitor with no change. The changed face was searched afresh, so they include any change in its reconstruction or registry, which can outweigh a small change's own effect. The O goes to O₂ at 0 K, with no zero-point energy or correction of the molecule's binding.", "without_the_change": "It stays polar, with 105% of the bulk's polarisation across its middle.", "polarised_upwards": {"outcome": "It stays polar, with 96% of the bulk's polarisation across its middle.", "shift_of_the_top's_electron_barrier_eV": {"r²SCAN+rVV10": -0.29, "PBEsol": -0.25, "LDA": -0.26, "RPBE": -0.25, "TASK": -0.32, "the_methods_agree_in_sign": "yes"}, "energy_of_the_change_eV_for_each_atom_removed": {"r²SCAN+rVV10": 3.41, "PBEsol": 3.08, "LDA": 3.51, "RPBE": 2.64, "the_methods_agree_in_sign": "yes", "PBEsol_on_a_finer_k-mesh": 3.05}}, "polarised_downwards": {"outcome": "It stays polar, with 111% of the bulk's polarisation across its middle.", "shift_of_the_top's_electron_barrier_eV": {"r²SCAN+rVV10": -0.27, "PBEsol": -0.25, "LDA": -0.26, "RPBE": -0.26, "TASK": -0.31, "the_methods_agree_in_sign": "yes"}, "energy_of_the_change_eV_for_each_atom_removed": {"r²SCAN+rVV10": 3.49, "PBEsol": 3.12, "LDA": 3.5, "RPBE": 2.81, "the_methods_agree_in_sign": "yes", "PBEsol_on_a_finer_k-mesh": 3.09}}}, "polarised_upwards": {"outcome": "It stays polar, with 96% of the bulk's polarisation across its middle.", "between_the_outermost_cation_planes_A": 14.77, "barriers_at_the_bottom_and_top_eV": {"HSE06's edges on r²SCAN+rVV10's line-up": {"for_electrons": [2.41, 2.29], "for_holes": [3.34, 3.46]}, "r²SCAN+rVV10": {"for_electrons": [1.99, 1.87], "for_holes": [2.6, 2.72]}, "PBEsol": {"for_electrons": [1.73, 1.62], "for_holes": [2.29, 2.4]}, "LDA": {"for_electrons": [1.68, 1.56], "for_holes": [2.29, 2.41]}, "RPBE": {"for_electrons": [1.8, 1.69], "for_holes": [2.34, 2.45]}, "TASK": {"for_electrons": [2.38, 2.24], "for_holes": [2.94, 3.09]}, "PBEsol_on_a_finer_k-mesh": {"for_electrons": [1.74, 1.62], "for_holes": [2.29, 2.41]}}, "upward_field_in_the_film_MV_per_cm": {"r²SCAN+rVV10": -0.8, "PBEsol": -0.7, "LDA": -0.8, "RPBE": -0.7, "TASK": -1.0}, "r²SCAN+rVV10_in_the_middle": {"upward_polarisation_of_its_structure_at_no_field_uC_per_cm2": 30.7, "upward_displacement_field_uC_per_cm2": 30.3, "strain_across_the_film_percent": 0.1}, "r²SCAN+rVV10_cation_planes_from_the_bottom": {"height_A": [0.0, 2.96, 5.91, 8.87, 11.82, 14.77], "cations'_offset_above_their_layer's_anions_A": [0.13, 0.17, 0.16, 0.16, 0.16, null], "that_offset_in_the_bulk_A": [0.17, 0.17, 0.17, 0.17, 0.17, 0.17], "states_at_the_Fermi_level_per_eV_and_cation": [0.046, 0.0028, 0.00013, 0.00024, 0.0047, 0.097], "cations'_mean_Bader_charge_e": [2.59, 2.67, 2.67, 2.67, 2.67, 2.36]}, "r²SCAN+rVV10_interfaces": {"bottom": {"outermost_cations_to_the_electrode's_first_plane_A": 2.86, "that_plane's_buckling_A": 0.13, "outermost_non-metals'_heights_beyond_those_cations_A": {"O": [0.71, 0.72, 0.82, 0.97]}, "contacts_from_the_film_to_the_electrode": [{"pair": "O–Rh", "per_nm2": 11.0, "shortest_and_mean_A": [1.98, 2.19]}, {"pair": "Zr–Rh", "per_nm2": 17.7, "shortest_and_mean_A": [2.9, 3.44]}, {"pair": "Hf–Rh", "per_nm2": 15.5, "shortest_and_mean_A": [2.96, 3.39]}], "Bader_charge_of_the_electrode's_nearer_half_e_per_nm2": 0.87, "outermost_non-metals'_mean_Bader_charges_e": {"O": -1.23}, "search": "PET-MAD relaxed 192 structures, and DFT tried 3. In J/m² over the chosen one they had 0.00, 0.00, 0.14 in r²SCAN+rVV10, roughly, and 0.00, 0.00, 0.11 on PET-MAD."}, "top": {"outermost_cations_to_the_electrode's_first_plane_A": 2.39, "that_plane's_buckling_A": 0.27, "outermost_non-metals'_heights_beyond_those_cations_A": {"O": [-0.26, 0.38]}, "contacts_from_the_film_to_the_electrode": [{"pair": "O–Rh", "per_nm2": 2.2, "shortest_and_mean_A": [2.16, 2.16]}, {"pair": "Hf–Rh", "per_nm2": 19.9, "shortest_and_mean_A": [2.56, 3.18]}, {"pair": "Zr–Rh", "per_nm2": 15.5, "shortest_and_mean_A": [2.58, 3.0]}], "Bader_charge_of_the_electrode's_nearer_half_e_per_nm2": -4.69, "outermost_non-metals'_mean_Bader_charges_e": {"O": -1.28}, "search": "PET-MAD relaxed 192 structures, and DFT tried 4. In J/m² over the chosen one they had 0.00, 0.00, 0.03, 0.26 in r²SCAN+rVV10, roughly, and 0.00, 0.00, 0.07, 0.28 on PET-MAD."}}, "r²SCAN+rVV10_structure": {"formula": "O46Hf12Zr12Rh35", "cell_A": [[-3.486, 6.227, 0.0], [-7.27, 0.0, 0.0], [0.503, -0.82, 28.701]], "only_these_atoms_are_printed": "those from 0.7 Å inside the outermost cations' planes to 3.7 Å outside", "atoms_x_y_z_A": "Rh -7.74 4.74 -2.93; Rh -5.67 3.00 -2.92; Rh -3.67 1.22 -2.91; Rh -8.33 2.05 -2.85; Rh -3.13 3.88 -2.82; Rh -6.21 0.38 -2.82; Rh -5.18 5.62 -2.80; O -7.80 4.46 -0.97; O -1.09 1.61 -0.82; O -5.63 1.08 -0.72; O -3.29 4.20 -0.71; O -5.46 5.33 -0.35; Hf -3.53 6.19 -0.11; Zr -5.20 3.18 -0.07; Zr -7.34 6.22 -0.01; Hf -8.94 3.24 0.20; O -3.51 2.01 0.54; O -5.03 5.36 14.09; O -8.63 3.52 14.51; Hf -6.77 4.37 14.67; Zr -3.20 4.35 14.74; Zr -1.02 1.35 14.81; Hf -4.92 1.40 14.86; O -6.65 0.14 15.15; Rh -4.19 3.28 17.03; Rh -2.19 1.52 17.11; Rh -3.52 5.98 17.17; Rh -6.20 5.09 17.18; Rh -6.77 2.45 17.18; Rh -8.79 4.17 17.20; Rh -4.70 0.62 17.29"}}, "polarised_downwards": {"outcome": "It stays polar, with 111% of the bulk's polarisation across its middle.", "between_the_outermost_cation_planes_A": 14.74, "barriers_at_the_bottom_and_top_eV": {"HSE06's edges on r²SCAN+rVV10's line-up": {"for_electrons": [2.57, 2.21], "for_holes": [3.16, 3.52]}, "r²SCAN+rVV10": {"for_electrons": [2.15, 1.79], "for_holes": [2.43, 2.78]}, "PBEsol": {"for_electrons": [1.86, 1.53], "for_holes": [2.15, 2.47]}, "LDA": {"for_electrons": [1.8, 1.48], "for_holes": [2.15, 2.47]}, "RPBE": {"for_electrons": [1.92, 1.6], "for_holes": [2.2, 2.52]}, "TASK": {"for_electrons": [2.54, 2.15], "for_holes": [2.76, 3.16]}, "PBEsol_on_a_finer_k-mesh": {"for_electrons": [1.84, 1.53], "for_holes": [2.17, 2.47]}}, "upward_field_in_the_film_MV_per_cm": {"r²SCAN+rVV10": -2.4, "PBEsol": -2.2, "LDA": -2.2, "RPBE": -2.2, "TASK": -2.7}, "r²SCAN+rVV10_in_the_middle": {"upward_polarisation_of_its_structure_at_no_field_uC_per_cm2": -35.5, "upward_displacement_field_uC_per_cm2": -36.7, "strain_across_the_film_percent": -0.1}, "r²SCAN+rVV10_cation_planes_from_the_bottom": {"height_A": [0.0, 2.93, 5.88, 8.82, 11.77, 14.74], "cations'_offset_above_their_layer's_anions_A": [-0.24, -0.18, -0.19, -0.19, -0.18, null], "that_offset_in_the_bulk_A": [-0.17, -0.17, -0.17, -0.17, -0.17, -0.17], "states_at_the_Fermi_level_per_eV_and_cation": [0.083, 0.0045, 0.00026, 0.00025, 0.0047, 0.094], "nearest_phase_of_each_layer": ["polar downwards, but distorted", "polar downwards", "polar downwards", "polar downwards", "polar downwards", null], "cations'_mean_Bader_charge_e": [2.53, 2.67, 2.67, 2.67, 2.67, 2.44]}, "r²SCAN+rVV10_interfaces": {"bottom": {"outermost_cations_to_the_electrode's_first_plane_A": 2.72, "that_plane's_buckling_A": 0.19, "outermost_non-metals'_heights_beyond_those_cations_A": {"O": [-0.29, 0.61, 0.71, 0.76]}, "contacts_from_the_film_to_the_electrode": [{"pair": "O–Rh", "per_nm2": 6.6, "shortest_and_mean_A": [2.01, 2.06]}, {"pair": "Zr–Rh", "per_nm2": 17.7, "shortest_and_mean_A": [2.85, 3.34]}, {"pair": "Hf–Rh", "per_nm2": 13.3, "shortest_and_mean_A": [2.89, 3.22]}], "Bader_charge_of_the_electrode's_nearer_half_e_per_nm2": -1.2, "outermost_non-metals'_mean_Bader_charges_e": {"O": -1.25}, "search": "PET-MAD relaxed 192 structures, and DFT tried 4. In J/m² over the chosen one they had 0.00, 0.06, 0.10, 0.11 in r²SCAN+rVV10, roughly, and 0.00, 0.01, 0.12, 0.16 on PET-MAD."}, "top": {"outermost_cations_to_the_electrode's_first_plane_A": 2.5, "that_plane's_buckling_A": 0.28, "outermost_non-metals'_heights_beyond_those_cations_A": {"O": [0.42, 0.51]}, "contacts_from_the_film_to_the_electrode": [{"pair": "O–Rh", "per_nm2": 6.6, "shortest_and_mean_A": [2.06, 2.19]}, {"pair": "Zr–Rh", "per_nm2": 19.9, "shortest_and_mean_A": [2.68, 3.25]}, {"pair": "Hf–Rh", "per_nm2": 15.5, "shortest_and_mean_A": [2.7, 3.09]}], "Bader_charge_of_the_electrode's_nearer_half_e_per_nm2": -2.85, "outermost_non-metals'_mean_Bader_charges_e": {"O": -1.25}, "search": "PET-MAD relaxed 192 structures, and DFT tried 2. In J/m² over the chosen one they had 0.00, 0.09 in r²SCAN+rVV10, roughly, and 0.00, 0.10 on PET-MAD."}}, "r²SCAN+rVV10_structure": {"formula": "O46Hf12Zr12Rh35", "cell_A": [[-3.486, 6.227, 0.0], [-7.27, 0.0, 0.0], [1.442, -2.952, 28.638]], "only_these_atoms_are_printed": "those from 0.7 Å inside the outermost cations' planes to 3.7 Å outside", "atoms_x_y_z_A": "Rh -8.16 2.13 -2.80; Rh -6.10 0.36 -2.77; Rh -5.52 3.00 -2.76; Rh -2.90 3.90 -2.72; Rh -7.59 4.81 -2.72; Rh -3.47 1.27 -2.66; Rh -4.90 5.75 -2.61; O -5.74 2.83 -0.76; O -7.83 4.51 -0.71; O -4.27 6.11 -0.61; Zr -9.73 4.94 -0.07; Hf -5.91 4.85 -0.06; Zr -7.56 1.96 -0.02; Hf -4.06 1.95 0.14; O -2.17 2.69 0.29; O -5.77 0.73 0.58; O -7.44 4.26 14.16; Hf -1.83 3.02 14.59; Zr -5.58 3.07 14.73; Zr -6.97 6.16 14.82; Hf -7.31 0.11 14.82; O -5.30 0.83 14.96; O -5.11 5.06 15.16; O -7.41 2.06 15.25; Rh -2.45 3.90 17.06; Rh -5.59 0.35 17.18; Rh -3.00 1.25 17.21; Rh -4.53 5.58 17.22; Rh -7.67 2.11 17.29; Rh -7.10 4.77 17.32; Rh -5.03 2.97 17.35"}}, "run_times": ["r²SCAN+rVV10 relaxation of the film's bulk crystal in VASP (12 atoms): 830 s on 32 vCPUs (AMD EPYC).", "r²SCAN+rVV10, PBEsol, LDA, RPBE, TASK band edges of the film's bulk crystal in VASP (12 atoms): 117 s on 32 vCPUs (AMD EPYC).", "HSE06 band edges of the film's bulk crystal in VASP (12 atoms): 3,415 s on 32 vCPUs (AMD EPYC).", "r²SCAN+rVV10 Berry phases and PBEsol optical permittivity of the film's bulk crystal in VASP (12 atoms): 938 s on 32 vCPUs (AMD EPYC).", "r²SCAN+rVV10 relaxation of an electrode's bulk crystal in VASP (4 atoms): 387 s on 16 vCPUs (AMD EPYC).", "r²SCAN+rVV10 relaxation and single points of a molecule in VASP (2 atoms): 313 s on 16 vCPUs (AMD EPYC).", "search for an interface's structure with the learned potential PET-MAD, 4 runs (69 to 71 atoms): 302 to 753 s each on 32 vCPUs (AMD EPYC).", "first relaxation of a capacitor with the learned potential PET-MAD, 15 runs (81 to 107 atoms): 12 to 28 s each on 8 vCPUs (AMD EPYC, Intel Xeon).", "r²SCAN+rVV10 relaxation of a capacitor in VASP, with steps from PET-MAD, 15 runs (81 to 107 atoms): 942 to 2,985 s each on 32 vCPUs (AMD EPYC, Intel Xeon).", "r²SCAN+rVV10 single point of a capacitor in VASP, with Bader charges by critic2, 3 runs (105 to 107 atoms): 720 to 824 s each on 32 vCPUs (AMD EPYC, Intel Xeon).", "PBEsol, LDA, RPBE single points of a capacitor in VASP, 3 runs (105 to 107 atoms): 763 to 1,252 s each on 32 vCPUs (AMD EPYC, Intel Xeon).", "PBEsol single point of a capacitor in VASP, 3 runs (105 to 107 atoms): 571 to 847 s each on 32 vCPUs (AMD EPYC, Intel Xeon).", "r²SCAN+rVV10 single point of a capacitor with spin in VASP, 3 runs (105 to 107 atoms): 2,029 to 2,887 s each on 32 vCPUs (AMD EPYC, Intel Xeon).", "TASK single point of a capacitor in VASP, 3 runs (105 to 107 atoms): 664 to 1,031 s each on 32 vCPUs (AMD EPYC, Intel Xeon).", "r²SCAN+rVV10 band edges and Berry phase of a crystal that repeats the film's middle in VASP, 3 runs (12 atoms): 87 to 121 s each on 32 vCPUs (AMD EPYC)."]}